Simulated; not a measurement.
{"formula": "TaW5Mo6", "space_group": "Immm", "property": "plasma frequency and Fermi velocity", "method": {"name": "r²SCAN", "program": "The DFT code and BoltzTraP2 26.3.1", "known_error": "In our tests on 28 metals, its plasma frequencies missed the measured ones by 13% in the median and were mostly too high, most of all in the magnets Fe and FeSn, at 1.7 and 2.6 times the measured."}, "notes": ["The sums over the Fermi surface are at 300 K, without spin–orbit coupling. The plasma frequency is Drude's, unscreened. All electrons are taken to have one mean free path λ, which isn't calculated. Correlations that make electrons heavier are left out."], "caution": "Some of these results are doubtful; see the notes after them.", "structure": {"cell": {"a": 4.482, "b": 6.334, "c": 13.441}, "sites": [["Ta", "2a", 0, 0, 0], ["W", "2d", 0.5, 0, 0.5], ["W", "4i", 0, 0, 0.3334], ["W", "4j", 0.5, 0, 0.1672], ["Mo", "4h", 0, 0.2476, 0.5], ["Mo", "8l", 0, 0.2511, 0.1678]], "relaxed_in": "r²SCAN", "starting_structure": "a calculated one from the Alexandria database"}, "values": {"plasma_frequency_eV": 6.28, "rms_fermi_velocity_1e5_m_per_s": 7.38, "resistivity_times_mean_free_path_1e-16_ohm_m2": 9.91, "lowest_plasma_frequency_eV": 6.16, "highest_plasma_frequency_eV": 6.35, "resistivity_times_mean_free_path_along_best_axis_1e-16_ohm_m2": 9.67, "resistivity_times_mean_free_path_along_worst_axis_1e-16_ohm_m2": 10.3}, "ground_state": {"method": "r²SCAN", "program": "dft", "energy_above_hull_meV_per_atom": 0, "magnetic_order": "none"}, "notes_on_the_results": {"notes": ["The plasma frequency is 6.35 eV along a, 6.32 along b and 6.16 along c, with a root mean square of 6.28. On their own k-mesh, these sums have 0.44 states per eV and atom at the Fermi level.", "The resistivity times λ is 9.67 × 10⁻¹⁶ Ω m² along a, 9.76 along b and 10.3 along c, with a harmonic mean of 9.91.", "These figures aren't quite converged: between the two densest k-meshes that were used, the lowest, the middle and the highest plasma frequency differ by 0.26, 0.28 and 0.25 eV, and their root mean square by 4%.", "A check of the slopes at some points suggests that the interpolation makes the plasma frequency about 5% too low."]}, "run_times": {"this_property": ["r²SCAN single point with band energies, 24 runs (12 atoms, 240 k-points): from 10 s (bands at 77 k-points) to 53 s (bands at 978 k-points) on 16 vCPUs, summing to 11 min.", "BoltzTraP2, band interpolation and Boltzmann transport, 4 runs (12 atoms, 10 bands): from 11 s (77 irreducible k-points) to 18 s (1,178 irreducible k-points) on 4 vCPUs (AMD EPYC), summing to 58 s.", "BoltzTraP2, band interpolation and Boltzmann transport, 2 runs (12 atoms, 10 bands): 42 s (3,306 irreducible k-points) and 5.6 min (9,786 irreducible k-points) on 32 vCPUs.", "Together these used 6.4 vCPU-hours."]}}